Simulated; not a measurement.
{"formula": "CuMnHfSe4", "space_group": "Imma", "property": "surface energy and work function", "of": {"face": "(0 1 1)", "termination": "half a plane of Mn, with Cu at 0.82 Å beneath it as cut"}, "method": {"name": "r²SCAN on a slab", "program": "dft", "known_error": "In our r²SCAN tests on four faces of Fe and Ni, work functions were 0.25 to 1.0 eV too low, and Fe's mean surface energy matched measurement; other magnets' are untested."}, "notes": ["The slab was started in the crystal's magnetic order, and no other was tried at the face.", "The surface stress is rough: in our test on one face of a metal, it went from 0.8 to 1.9 N/m with the mesh and the thickness.", "The moments are sizes, for each element's outermost atoms, however deep those lie. Each is within a sphere whose radius is about 0.4 of its atom's shortest bond, so a change in that bond at the face changes the value by that alone.", "The cut leaves half of one plane on each side, and a face that ends in a whole plane can have very different values.", "The cut breaks 6.0 Mn–Se (2.61 to 2.65 Å) and 4.0 Cu–Se (2.42 Å) bonds per nm², for the two new faces together.", "The slab is bare and stoichiometric. A learned potential (PET-OMat) chose its cut and starting positions, from which r²SCAN relaxed it. A reconstruction may have been missed, and no other thickness was tried.", "The values leave out spin–orbit coupling.", "The remaining notes are on the crystal's structure and ground state.", "Without a U, r²SCAN can turn an insulating sulfide or selenide with moments into a metal, as r²SCAN did GaV₄S₈ in our tests, though most such metals had no gap in HSE06 either.", "r²SCAN can give a metal moments that are too large, or that the real one lacks, and can choose the wrong order."], "caution": "Some of these results are doubtful; see the notes after them.", "structure": {"cell": {"a": 7.581, "b": 7.627, "c": 10.73}, "sites": [["Cu", "4e", 0, 0.25, 0.6181], ["Mn", "4a", 0, 0, 0], ["Hf", "4c", 0.25, 0.25, 0.25], ["Se", "8h", 0, 0.004, 0.2469], ["Se", "8i", 0.236, 0.25, 0.0023]], "relaxed_in": "r²SCAN", "starting_structure": "a calculated one, made by putting other elements into a structure from the Materials Project or the Crystallography Open Database and relaxing it with the learned potential PET-OMat", "slab": {"atoms": 56, "thickness_A": 12.4, "surface_cell": {"a": 7.6, "b": 13.14, "gamma": 89.9}}}, "values": {"surface_energy_J_per_m2": 0.39, "work_function_eV": 4.94, "tensile_surface_stress_averaged_over_directions_N_per_m": 0.1, "outer_atoms_move_out_from_slab_middle_A": {"Mn": -0.66}, "moment_within_spheres_of_topmost_atoms_μB": {"Mn": 4.11}, "their_moment_within_spheres_in_the_crystal_μB": {"Mn": 4.04}}, "ground_state": {"method": "r²SCAN", "program": "dft", "energy_above_hull_meV_per_atom": 22, "magnetic_order": "ferromagnetic"}, "notes_on_the_results": {"notes": ["Relaxing forms new Cu–Se bonds of 2.44 Å in place of severed ones.", "It moves Cu atoms by up to 2.0 Å, so the values are of a face that has rearranged, and may no longer end as it was cut.", "The atoms of so soft a crystal can stay where the learned potential left them, with forces under the limit, so the outer atoms' moves are unsure."]}, "run_times": {"this_property": ["The learned potential PET-OMat, first guess at the structure, which DFT may not use (14 atoms): 11 s on 4 vCPUs (AMD EPYC).", "The learned potential PET-OMat, screening and relaxations of candidate slabs, 3 runs (at most 96 atoms): from 54 s (1 face) to 8.2 min (12 faces) on 16 vCPUs (AMD EPYC), summing to 11 min.", "r²SCAN relaxation in a fixed cell, 4 runs (spin-polarised, cell with vacuum): from 71 s (28 atoms, 25 k-points, 5 steps) to 26 min (56 atoms, 15 k-points, 9 steps) on 16 vCPUs, summing to 36 min.", "r²SCAN single point, 8 runs (spin-polarised): from 53 s (14 atoms, 832 k-points) to 10 min (56 atoms, 40 k-points, cell with vacuum) on 16 vCPUs, summing to 37 min.", "Together these used 22 vCPU-hours.", "These runs were for 4 cuts of its faces together."]}}